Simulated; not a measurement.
{"formula": "La2PtZn3Ge4", "space_group": "P-4m2", "property": "orbital make-up of the electronic states", "method": {"name": "r²SCAN, with Löwdin's projections of the states", "program": "our DFT code", "known_error": "In our tests on 61 crystals, our DFT code and VASP agreed within 0.05 eV on a centre and 1 point on a share nine times in ten, but another choice of orbitals often changes a share by 10 to 60% of itself, and typically moves a centre by 0.1 eV, or by 0.3 for an early metal's d and 0.7 for a metal's p."}, "notes": ["Our DFT code projects the states on free atoms' orbitals, made orthogonal by Löwdin's method, and our own script averages over energy, so counts and shares are approximate.", "A shell's centre is the mean energy of the middle 80% of its filled states, over all its element's atoms, and its marks are the means around their 10% and 90% points. Its count includes its share of the bonds, so a formally empty shell has one too.", "In our tests against measurement (in arXiv:1505.05245 and arXiv:2007.11150), r²SCAN put the d states of Zn and Cd 1.6 to 3.2 eV too high.", "Energies are from the Fermi level, and states are counted down to −12 eV, or −17 for La 5d, Zn 3d, Ge 4s and Ge 4p. A shell may have gaps between its marks, so its centre is a mean and needn't be a level. Weight in a distant band can pull a mark far out, and the centre too.", "Densities of states are of both spins, and are converged to about 5%, except beside narrow peaks and in dips. Those at the Fermi level are averaged over about 0.1 eV, so beside a steep edge they take in its tail.", "The rest of the states lies in shells that aren't named, such as most elements' outer s, or in no orbital, as between the atoms. Most metals' empty p shells aren't projected on, so their neighbours' counts and shares take in part of that weight.", "The d shell of La is wide enough to take in part of the neighbours' states, so its weight in the filled states and at the Fermi level can be too high.", "The f shell of La is empty in the free atom, so its count is mixed in from other states, and its weight in the filled states and at the Fermi level depends much on the projection.", "These states are calculated without spin–orbit coupling, which would split Pt 5d."], "values": {"filled_shells": {"La 5d": {"electrons_per_atom": 2.3, "centre_eV": -2.89, "lower_mark_eV": -8.5, "upper_mark_eV": -0.5}, "La 4f": {"electrons_per_atom": 0.2, "centre_eV": -1.8, "lower_mark_eV": -5.6, "upper_mark_eV": -0.2}, "Pt 5d": {"electrons_per_atom": 9.0, "centre_eV": -3.53, "lower_mark_eV": -5.1, "upper_mark_eV": -1.5}, "Zn 3d": {"electrons_per_atom": 9.9, "centre_eV": -7.99, "lower_mark_eV": -8.3, "upper_mark_eV": -7.6}, "Ge 4s": {"electrons_per_atom": 1.5, "centre_eV": -8.91, "lower_mark_eV": -11.0, "upper_mark_eV": -3.4}, "Ge 4p": {"electrons_per_atom": 3.2, "centre_eV": -3.37, "lower_mark_eV": -7.1, "upper_mark_eV": -0.9}}, "states_at_the_fermi_level_per_eV_per_atom": 0.31, "mean_states_per_eV_per_atom_in_ranges_from_the_fermi_level": {"−1.5 to 0 eV": 0.42, "−0.3 to 0 eV": 0.27, "0 to 0.3 eV": 0.24, "0 to 1.5 eV": 0.42}, "shares_at_the_fermi_level_percent": {"Ge 4p": 43, "La 5d": 26, "Pt 5d": 9, "La 4f": 7, "Ge 4s": 6, "Zn 3d": 1, "the rest": 9}, "states_at_the_fermi_level_per_eV_per_atom_of_its_element": {"La 5d": 0.4, "La 4f": 0.1, "Pt 5d": 0.27, "Zn 3d": 0.015, "Ge 4s": 0.044, "Ge 4p": 0.33}}, "structure": {"cell": {"a": 4.356, "c": 10.318}, "sites": [["La", "2g", 0, 0.5, 0.2454], ["Pt", "1a", 0, 0, 0], ["Zn", "1b", 0.5, 0.5, 0], ["Zn", "2g", 0, 0.5, 0.6313], ["Ge", "1c", 0.5, 0.5, 0.5], ["Ge", "1d", 0, 0, 0.5], ["Ge", "2g", 0, 0.5, 0.8691]], "relaxed_in": "r²SCAN", "starting_structure": "a calculated one from the Alexandria database"}, "ground_state": {"method": "r²SCAN", "program": "our DFT code", "energy_above_hull_meV_per_atom": 49, "magnetic_order": "none"}, "notes_on_the_results": {"notes": ["Within 1.5 eV of the Fermi level the density of states, per eV and atom and averaged over about 0.1 eV, is highest (0.87) at the upper end of that range. Within 1.5 eV of the Fermi level it is lowest (0.20) at +0.30 eV."]}, "run_times": {"this_property": ["Our DFT code, r²SCAN single point with density of states (10 atoms, 256 k-points, 1,575-point k-mesh for the density of states): 23 s on 16 vCPUs (AMD EPYC)."]}}